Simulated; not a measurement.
{"formula": "Co(BrO4)2·6H2O", "space_group": "P-3m1", "property": "Bader charges", "method": {"name": "r²SCAN+rVV10, with Bader's analysis of the density", "program": "our DFT code", "known_error": "In our tests on over 100 crystals, our DFT code's and VASP's mean charges of an element differed by 0.01 e in the median, and by about 0.3 e at most, in perchlorates, where our DFT code's match a calculation with all the electrons."}, "notes": ["Sites are numbered by element in the order of the structure's list, and are given only where an element's atoms differ by 0.05 e or more.", "A Bader charge is not an oxidation state: in a salt it's usually smaller, and in an alloy it also counts how the atoms share the space.", "Our own script averages the atoms' charges, and gives any maximum of the density on a bond between two like atoms of a non-metal or metalloid to those atoms.", "The remaining notes are on the crystal's structure and ground state.", "Without a U, the gap in r²SCAN+rVV10 of a compound with moments on an open d shell can be several times too narrow.", "r²SCAN+rVV10 can choose the wrong magnetic order, or give one to a crystal that really has none."], "caution": "The crystal's structure or ground state is in some doubt; see the notes after the results.", "values": {"mean_charges_e": {"Co": 1.49, "H": 0.63, "Br": 2.81, "O": -1.05}, "charges_of_unlike_sites_e": {"O1": -0.9, "O2": -1.22, "O3": -0.92}, "mean_basin_volumes_Å3": {"Co": 9.1, "H": 1.9, "Br": 9.5, "O": 16.4}}, "structure": {"cell": {"a": 7.809, "c": 5.302}, "sites": [["Co", "1a", 0, 0, 0], ["H", "12j", 0.0687, 0.3375, 0.2251], ["Br", "2d", "1/3", "2/3", 0.6688], ["O", "2d", "1/3", "2/3", 0.3637], ["O", "6i", 0.1263, 0.8737, 0.2204], ["O", "6i", 0.4462, 0.5538, 0.7749]], "relaxed_in": "r²SCAN+rVV10", "starting_structure": "a measured one from the Crystallography Open Database"}, "ground_state": {"method": "r²SCAN+rVV10", "program": "our DFT code", "energy_above_hull_meV_per_atom": 160, "magnetic_order": "ferromagnetic", "kind_of_order_is_decided_in_this_method": false}, "notes_on_the_results": {"notes": ["The remaining notes are on the crystal's structure and ground state.", "Its volume ends 8% smaller and its cell's c ends 6% shorter than in the measured structure from which it began. The calculation leaves out thermal and zero-point expansion.", "The magnetic order is undecided, since the lowest states are too close to rank with confidence."]}, "run_times": {"this_property": ["Our DFT code, r²SCAN+rVV10 single point with Bader charges (29 atoms, 288 k-points, spin-polarised): 55 s on 16 vCPUs (AMD EPYC)."]}}